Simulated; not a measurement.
{"formula": "Cs3Sm2DySe6", "space_group": "C2/m", "property": "relaxed structure and formation energy", "method": {"name": "r²SCAN+rVV10", "program": "our DFT code"}, "notes": ["A learned potential took the relaxation's first steps, and DFT finished it. No distortion of lower symmetry was looked for, except any that an order of spins or orbitals brings, so the crystal may be unstable against one.", "The hull is built from a list of measured and predicted phases of these elements, in the same method. Most of those were relaxed by a learned potential and then loosely by DFT, which in a few left the potential's cell as it was.", "A label such as Cs1 counts that element's sites, in the structure's order.", "The formation energy is relative to bcc Cs, rhombohedral Sm, hcp Dy (taken without spin, though weak 5d moments would lower that metal by about 20 meV per atom in r²SCAN with 4f frozen) and trigonal Se.", "Our list of phases has no other structure of this formula, so none was compared.", "Sm and Dy are calculated as trivalent, with their 4f electrons held in the core, so those moments and levels are left out. Their PAW files are pslibrary's, regenerated with an added f projector that was set by agreement with VASP.", "Holding 4f in the core leaves false steps in formation energy from one lanthanide to the next. The energy above the hull mostly cancels these steps. A frozen 4f shell overstates the lanthanides' contraction. In our r²SCAN tests against measured cells, insulators' volumes were typically 2% too large with Pr or Nd and 1 to 2% too small with Dy to Tm, against 0.5% too large with Y, La or Lu. Sm's empty 4f level may really lie below the conduction band, and narrow the gap.", "The gap in r²SCAN+rVV10 is usually too narrow, unless a real 4f level lies inside it."], "values": {"formation_energy_eV_per_atom": -2.04, "energy_above_hull_meV_per_atom": 2, "band_gap_eV": 2.07, "gap_is_direct": false, "least_direct_gap_eV": 2.47, "density_g_per_cm3": 5.65, "volume_Å3_per_atom": 32.72, "magnetic_order_without_4f_moments": "none", "dimensions_of_bonding": 3, "is_polar": false, "nearest_neighbours_Å": {"Dy–Se": 2.89, "Sm–Se": 2.94, "Cs–Se": 3.56}, "neighbours": {"Cs1": "6 Se (4 at 3.56 and 2 at 3.59 Å)", "Cs2": "6 Se (2 at 3.56, 2 at 3.57 and 2 at 3.59 Å)", "Sm": "6 Se at 2.94 Å [SmSe₆ octahedron, angles 85 to 94°]", "Dy": "6 Se at 2.89 Å [DySe₆ octahedron, angles 87 to 93°]", "Se1": "1 Dy at 2.89 Å, 2 Sm at 2.94 Å and 3 Cs (2 at 3.57 and 1 at 3.59 Å)", "Se2": "1 Dy at 2.89 Å, 2 Sm at 2.94 Å and 3 Cs (2 at 3.56 and 1 at 3.59 Å)"}, "lowest_mixture_of_other_formulas": [{"formula": "CsSmSe2", "space_group": "R-3m", "share_of_atoms": 0.667, "formation_energy_eV_per_atom": -2.04, "structure_is_by_analogy": true}, {"formula": "CsDySe2", "space_group": "P6_3/mmc", "share_of_atoms": 0.333, "formation_energy_eV_per_atom": -2.046, "structure_is_by_analogy": true}], "energy_above_that_mixture_meV_per_atom": 2}, "structure": {"cell": {"a": 7.38, "b": 12.786, "c": 8.677, "beta": 106.47}, "sites": [["Cs", "2a", 0, 0, 0], ["Cs", "4g", 0, 0.3319, 0], ["Sm", "4h", 0, 0.1665, 0.5], ["Dy", "2d", 0, 0.5, 0.5], ["Se", "4i", 0.235, 0, 0.6895], ["Se", "8j", 0.2269, 0.3359, 0.6888]], "relaxed_in": "r²SCAN+rVV10", "before_relaxation": {"source": "a calculated one from the Alexandria database", "space_group": "C2/m", "cell": {"a": 7.489, "b": 12.972, "c": 8.754, "beta": 106.57}, "sites": [["Cs", "2a", 0, 0, 0], ["Cs", "4g", 0, 0.3321, 0], ["Sm", "4h", 0, 0.1666, 0.5], ["Dy", "2d", 0, 0.5, 0.5], ["Se", "4i", 0.2344, 0, 0.688], ["Se", "8j", 0.2266, 0.3358, 0.6874]]}}, "notes_on_the_results": {"notes": ["Through its 6 Se, Sm shares edges with 3 Sm and 3 Dy. Through its 6 Se, Dy shares edges with 6 Sm. That count leaves out Cs.", "No moments survive from a start with parallel spins.", "The band gap is indirect, from Γ to the zone-boundary point k = (0, 1, 0). The least direct gap lies at a point near k = (0.5, 0.39, −0.5). Here k is in the reciprocal axes of the conventional cell."], "on_the_method": {"known_error": "On compounds with a large volume per atom in our tests, it missed measured formation enthalpies by 0.06 eV per atom and volumes by 1.7% on average. Its competing phases and elements may have used any of our builds. Put on one zero, their energies agreed within 0.13 meV per atom in nine of ten, but about one magnetic run in fifty ended in another state."}}, "run_times": {"relaxation_and_ground_state": ["The learned potential PET-OMat, first guess at the structure, which DFT may not use (12 atoms): 11 s on 4 vCPUs (AMD EPYC).", "Our DFT code, r²SCAN+rVV10 single point (12 atoms, 3×3×3 k-mesh, spin-polarised): 42 s on 4 vCPUs (Intel Xeon).", "Our DFT code, r²SCAN+rVV10 single point (12 atoms, 100 k-points): 12 s on 16 vCPUs (Intel Xeon).", "Our DFT code, r²SCAN+rVV10 relaxation (12 atoms, 3×3×3 k-mesh, 4 steps): 12 s on 16 vCPUs (Intel Xeon).", "Our DFT code, r²SCAN+rVV10 single point with band energies, 3 runs (12 atoms, 3×3×3 k-mesh): from 13 s (bands at 36 k-points) to 23 s (bands at 77 k-points) on 16 vCPUs (Intel Xeon), summing to 49 s.", "Together these used 23 vCPU-minutes."]}}